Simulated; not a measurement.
{"formula": "La7Bi3N2", "space_group": "I4/mmm", "property": "optical response and colour of a metal", "method": {"name": "r²SCAN+rVV10", "program": "dft", "known_error": "In our tests on 21 metals, its reflectance near 633 nm missed the measured one by 4 percentage points in the median, but by 19 to 28 in copper, TiN and AuAl₂, and in an earlier test by 38 in VN."}, "notes": ["The spectrum is that of independent particles, without local fields or spin–orbit coupling. The free electrons' damping isn't calculated, but taken as 0.1 eV. The transitions between bands are smeared by 0.1 eV, and their lifetimes, which would smooth peaks and dips, are left out.", "A reflectance is a flat surface's at normal incidence, and the colour is that of its mirror reflection in daylight. They and ε are means over polarisations. The film is free-standing and has that mean ε, and the sunlight is AM1.5G. The sphere is far smaller than the wavelength, and a value for a range is a mean over photon energy. The dip is the lowest clear local minimum from 390 to 750 nm, and its place is only rough.", "r²SCAN+rVV10 misplaces the f levels of La, so the transitions from or to them are unreliable.", "The lowest plasmon is taken as the first energy at which ε₁ rises through zero with an ε₂ under 2, or under 5 if that zero is sharp. The strongest peak of energy loss can lie far higher. Over 8 eV ε₁ often grazes zero, so the plasmon can be many eV wide, and another zero could have counted. Its energy hasn't been tested against measurement."], "values": {"unscreened_plasma_energy_of_free_electrons_eV": 3.21, "least_unscreened_plasma_energy_over_polarisations_eV": 1.43, "polarisation_of_plasmon_and_onset": "across c", "lowest_plasmon_eV": 10.97, "interband_onset_eV": null, "reflectance_percent": {"450 nm": 37, "550 nm": 33, "633 nm": 27, "650 nm": 26}, "permittivity_at_633_nm": {"ε1": 5.8, "ε2": 6.0}, "dip_in_reflectance": {"wavelength_nm": 660, "reflectance_percent": 26}, "interband_ε2": {"0.5 eV": 41, "0.75 eV": 31, "1 eV": 22, "1.25 eV": 13, "1.5 eV": 7.8, "2 eV": 6.4, "3 eV": 11, "5 eV": 9.9}, "colour_CIELAB": {"L*": 64, "a*": -3, "b*": -6, "C*": 7}, "sunlight_absorbed_by_an_opaque_piece_percent": 54, "daylight_through_a_10_nm_film_percent": 45, "width_of_hyperbolic_range_eV": 0.0, "absorption_of_a_small_sphere_in_water_um2_per_um3": {"400 to 700 nm": 14, "700 to 1350 nm": 13}, "mean_interband_ε2_from_800_to_2500_nm": 22}, "structure": {"cell": {"a": 5.045, "c": 26.928}, "sites": [["La", "2a", 0, 0, 0], ["La", "4e", 0, 0, 0.1911], ["La", "8g", 0, 0.5, 0.0898], ["Bi", "2b", 0, 0, 0.5], ["Bi", "4e", 0, 0, 0.3182], ["N", "4e", 0, 0, 0.1016]], "relaxed_in": "r²SCAN+rVV10", "starting_structure": "a calculated one from the Alexandria database"}, "ground_state": {"method": "r²SCAN+rVV10", "program": "dft", "energy_above_hull_meV_per_atom": 39, "magnetic_order": "none"}, "notes_on_the_results": {"notes": ["The free electrons' plasma energy is 3.21 eV (3.8 across c and 1.4 along c). The plasmon is given for light polarised across c, where the crystal conducts best. That polarisation's ε₁ first rises through zero at 1.54 eV, but with an ε₂ of 5.8 that is too damped to count as a plasmon. The lowest zero that is sharp, or has little loss, is the plasmon at 10.97 eV.", "Up to 8 eV, the mean ε₂ of the transitions between bands has a local peak of 11 at 3.7 eV. For light polarised across c, the ε₂ of the transitions between bands is already over 1 at 0.3 eV, the lowest energy that is looked at, so no onset is given. A clear window, in which it stays under 1 just above the plasmon, is looked for only where the plasmon lies under 5 eV.", "At 633 nm, depending on the polarisation, it reflects 29% across c and 25% along c, a contrast of 4 points.", "Between 0.5 and 5 eV, a small sphere of it in water absorbs with its most prominent peak at 1.65 eV, where its cross-section for each volume is 20 μm² per μm³ and ε is −3.0 + 6.0i for the polarisation that absorbs most. By 5 eV that cross-section has risen further, to 52. The sphere's plasmon needs ε₁ near −3.5 and a small ε₂.", "From 0.3 eV, the lowest energy that is looked at, to 0.98 eV, ε₁ is negative for one polarisation and positive for another, and that is the widest of several such stretches. But to count as hyperbolic it has to be larger in size than ε₂ in both, and no such range is 0.05 eV wide. Within that stretch it comes nearest at 0.30 eV, where ε is −120 + 92i across c and 35 + 83i along c."]}, "run_times": {"this_property": ["r²SCAN+rVV10 single point with independent-particle optics (12 atoms, 243 k-points, 248 bands, k·p interpolation between the k-points): 4.5 min on 4 vCPUs (Intel Xeon)."]}}